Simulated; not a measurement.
{"film": "amorphous In–Ga oxide (In:Ga = 1:1)", "defect": "two H in an oxygen vacancy", "method": "Plane-wave PAW DFT in VASP 6.6.1, with the potentials In_d, Ga_d_GW, Zn, O and H, at 450 eV, in a periodic amorphous cell of about 72 metal atoms, made self-consistent at the one k-point (¼, ¼, ¼). Each run begins with a rough one in PBEsol, which in a charged cell gives a BRMIX warning, as it starts from neutral atoms. Every run is a single point at a structure that r²SCAN relaxed in our DFT code, in a cell that a learned potential had quenched. A defect's structure is a minimum from a search about one site. It needn't be the lowest there, nor its charge the stable one. The cell has one defect for about 100 O, and a uniform background cancels any charge. Its O are matched to the perfect film's by the least movement, which also names any vacant site, and a distance from the defect is from the nearest of that site and its H. r²SCAN and LAK are meta-GGAs, and HSE06 is a screened hybrid. A quadrupole coupling, as NMR sees it, is C_Q = eQV_zz/h, where V_zz is the largest principal value in size of the electric field gradient at the nucleus, with the atoms at rest and no spin. η is that tensor's asymmetry, from 0 to 1, and near 1 the sign of C_Q means little. Q is 2.85783 for ²H, −25.58 for ¹⁷O, 772 for ¹¹⁵In, 107 for ⁷¹Ga and 122 for ⁶⁷Zn, in mb (Pyykkö, Mol. Phys. 116, 1328, 2018), the last good to 8%. The cores are frozen, so their polarisation is left out. The atoms described are any H, any hydroxyl's O, the nearest metal to any H on metal and, where electrons are trapped, the nearby metal or pair of metals whose spheres gain most s electrons in r²SCAN. Beside an H, those must also match the metals that hold the electrons in our DFT code. If that leaves no O or no metal, the most changed one is added, which is that within 4 Å whose 1s level the defect moves most, up or down. In, Ga and Zn count as bonded to O within 2.65, 2.35 and 2.5 Å, and to H within 2.45, 2.2 and 2.25, and H to O within 1.3.", "film's_making": "The film is modelled by 8 cubic, periodic and stoichiometric cells of 180 atoms, with no surface and no hydrogen of their own. A learned potential cooled each from a melt, at 10 K/ps from 1,900 to 700 K, at no pressure. r²SCAN relaxed the cells to zero pressure, though a cube keeps a shear stress of about 1 GPa, and aged them: it put a vacancy (neutral, and +2) or a proton at each O, or a hydride beside each metal atom, relaxed, undid that and relaxed again, and kept any form that was over 0.04 eV lower with no O–O or metal–metal bond. A wider search can still find lower ones. A sputtered or ALD film isn't made so, and its structure may differ.", "known_errors": "Against PySCF's r²SCAN with all electrons in 11 small molecules, the gradients at In, Ga and Zn were on average 10 to 12% too small with the usual potentials, and 2 to 4% with semicore ones, which free the next s and p shells. With either they were about 4% too small at O, and 3% too large at H. In four cells of amorphous InGaZnO₄, semicore potentials raised In's by 10%, Ga's by 9% and Zn's by 4%. No value here is corrected for that. In five defects' cells with the usual potentials, a cutoff of 600 eV or four k-points moved an element's in r²SCAN by under 1% on average. No larger cell was tried, and no second code has repeated a film.", "lab_check": "Against seven measured couplings of Zn, Ga and O in crystalline oxides and hydroxides, r²SCAN's median miss was 20%, which misses our bar of 15%, LAK's 20% and HSE06's 18%. r²SCAN's were 20 to 26% too small at three Ga, 43% at the one Zn, and up to 17% too large at three O. With semicore potentials, which we tried afterwards, its median miss was 18%. We found none at In or H, or in a film.", "series": "Quadrupole couplings: pairs of H in oxygen vacancies in amorphous In–Ga oxide (In:Ga = 1:1)", "cell": {"name": "cell 1, site 140", "atoms_with_no_defect": "In36 Ga36 O108", "side_Å": 13.14, "film's_density_g/cm³": 6.02}, "charge": "+2", "hydrogen_is": "one H on metal and a hydroxyl", "metals_about_the_vacant_site_in_the_perfect_film": "InGa2", "atoms_within_4_Å_of_the_defect_or_described_below,_by_their_numbers_in_this_cell,_xyz_in_Å": "the vacant site: -0.17 -0.07 -0.04; H 179: 0.00 0.00 0.00; H 180: 2.35 -0.81 1.72; O 150: 2.57 -1.25 0.88; Ga 47: 0.97 -1.24 -0.13; O 103: 2.76 -1.05 3.46; In 24: 0.45 1.91 -0.42; Ga 66: 3.79 -2.46 2.53; O 174: -2.18 0.50 -1.11; O 125: -0.17 -0.57 2.45; In 16: 4.30 -0.25 0.08; O 95: 4.50 0.75 2.16; Ga 71: 0.92 -0.80 4.04; Ga 54: -2.52 -1.28 -0.76; Ga 37: 3.22 1.08 3.52; O 158: 2.50 1.09 -0.49; O 119: 1.29 -1.59 -1.93; O 176: 0.47 1.29 -2.45; O 91: 0.31 -2.76 0.62; O 133: -0.19 2.38 1.56; Ga 52: -1.03 1.05 2.56; O 122: 1.39 1.15 3.73; O 113: -2.39 -1.89 0.92; O 161: 5.26 -1.74 1.60; O 123: -1.61 -1.78 -2.27; In 22: -1.19 0.18 -3.09; Ga 44: -0.90 -2.35 2.23; O 136: 3.42 -4.01 1.55; O 172: 0.33 -2.64 3.79; O 118: -1.25 3.09 -0.90; In 20: 2.38 0.30 -2.57; O 168: -2.85 0.95 2.14; Ga 65: -3.20 2.01 -1.11; O 138: 3.97 -3.23 4.21", "nuclei": [{"nucleus": "²H of atom 179", "is": "an H on metal", "neighbours_(and_how_many_O_each_metal_has)": "Ga at 1.58 Å (3 O), In at 2.01 Å (5 O); nearest O at 2.49 and 2.53 Å", "C_Q_MHz": {"r²SCAN": 0.082, "LAK": 0.085, "HSE06": 0.083}, "η": {"r²SCAN": 0.25, "LAK": 0.24, "HSE06": 0.25}}, {"nucleus": "²H of atom 180", "is": "a hydroxyl's H", "neighbours_(and_how_many_O_each_metal_has)": "nearest O at 0.980 and 1.80 Å; its O has Ga at 1.89 Å (3 O), In at 2.16 Å (7 O)", "C_Q_MHz": {"r²SCAN": 0.249, "LAK": 0.248, "HSE06": 0.25}, "η": {"r²SCAN": 0.06, "LAK": 0.07, "HSE06": 0.06}}, {"nucleus": "¹⁷O of atom 150", "is": "a hydroxyl's O", "neighbours_(and_how_many_O_each_metal_has)": "Ga at 1.89 Å (3 O), In at 2.16 Å (7 O); H at 0.980 Å", "from_the_defect_Å": 0.98, "in_the_perfect_film": "Ga at 1.80 Å (4 O), Ga at 1.96 Å (5 O), In at 2.05 Å (7 O)", "moved_from_there_Å": 0.27, "in_the_perfect_film_in_r²SCAN": {"C_Q_MHz": 5.73, "η": 0.54}, "C_Q_MHz": {"r²SCAN": 5.45, "LAK": -5.52, "HSE06": 5.5}, "η": {"r²SCAN": 0.91, "LAK": 0.98, "HSE06": 0.88}}, {"nucleus": "⁷¹Ga of atom 47", "is": "the nearest metal to an H on metal", "neighbours": "O at 1.83, 1.86 and 1.89 Å; H at 1.58 Å; nearest metal Ga at 2.90 Å", "from_the_defect_Å": 1.58, "in_the_perfect_film": "O at 1.80, 1.84, 1.85 and 1.92 Å; nearest metal Ga at 2.88 Å", "moved_from_there_Å": 0.29, "in_the_perfect_film_in_r²SCAN": {"C_Q_MHz": -22.2, "η": 0.35}, "C_Q_MHz": {"r²SCAN": -14.0, "LAK": -14.0, "HSE06": -14.2}, "η": {"r²SCAN": 0.88, "LAK": 0.9, "HSE06": 0.92}}], "other_atoms_within_4_Å": {"columns": "the atom (and its neighbours), its distance from the defect in Å, C_Q in MHz in the perfect film in r²SCAN, the same here in r²SCAN, LAK and HSE06, and η here in r²SCAN", "rows": ["O 103 (InGa3) 1.80 -3.55 -3.85 -3.73 -3.94 0.23", "In 24 (5 O and 1 H, was 6 O) 2.01 -109 199 198 211 0.70", "Ga 66 (4 O, was 5 O) 2.34 11.4 20.9 21.1 21.6 0.35", "O 174 (InGa2, was In2Ga2) 2.34 -2.84 3.99 3.80 4.12 0.85", "O 125 (Ga3) 2.53 5.25 4.54 4.29 4.68 0.53", "In 16 (7 O) 2.61 -318 -207 -204 -216 0.47", "O 95 (In3Ga) 2.69 -2.33 2.43 2.44 2.42 0.90", "Ga 71 (5 O) 2.72 -7.9 -7.7 -7.6 -7.9 0.48", "Ga 54 (4 O) 2.74 -21.3 -24.8 -24.9 -25.9 0.73", "Ga 37 (5 O) 2.75 -17.9 20.7 20.9 21.4 0.73", "O 158 (In4) 2.77 1.78 2.05 1.88 2.17 0.90", "O 119 (In2Ga2) 2.81 -2.63 -3.28 -3.18 -3.34 0.66", "O 176 (In4) 2.81 1.39 1.78 1.66 1.86 0.06", "O 91 (Ga3) 2.82 5.41 6.19 5.81 6.40 0.48", "O 133 (In3Ga) 2.85 -2.75 2.64 2.45 2.73 0.91", "Ga 52 (4 O) 2.95 11.6 9.0 9.1 9.1 0.78", "O 122 (InGa2) 2.96 2.69 3.32 3.10 3.46 0.47", "O 113 (InGa2) 3.03 2.96 3.36 -3.17 3.52 0.99", "O 161 (In3Ga) 3.06 -3.78 -4.05 -3.86 -4.18 0.28", "O 123 (In2Ga) 3.15 3.91 4.21 3.93 4.41 0.96", "In 22 (6 O) 3.22 183 176 174 184 0.68", "Ga 44 (6 O) 3.30 -13.9 -13.6 -13.8 -13.9 0.51", "O 136 (InGa2) 3.39 5.80 5.67 5.42 5.82 0.18", "O 172 (Ga3) 3.42 5.18 5.37 5.02 5.57 0.47", "O 118 (In2Ga2) 3.45 -1.81 2.70 2.54 2.85 0.70", "In 20 (6 O) 3.52 -251 -256 -252 -271 0.24", "O 168 (InGa2) 3.60 5.18 5.29 4.93 5.49 0.30", "Ga 65 (5 O) 3.83 -19.4 -16.0 -16.1 -16.7 0.75", "O 138 (InGa2) 3.84 4.86 4.77 4.36 5.03 0.66"]}, "run_times": ["r²SCAN ground state, with core levels and field gradients, in VASP, 2 runs (180 to 181 atoms): 832 to 837 s each on 16 vCPUs (AMD EPYC, Intel Xeon).", "LAK ground state, with core levels and field gradients, in VASP (181 atoms): 1,013 s on 16 vCPUs (AMD EPYC).", "HSE06 ground state, with core levels and field gradients, in VASP (181 atoms): 2,832 s on 16 vCPUs (Intel Xeon)."]}